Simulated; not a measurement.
{"subject": "a clean grain boundary", "material": "W (bcc)", "boundary": "Σ11 (110) twist boundary", "method": "Plane-wave PAW DFT in our DFT code, at 0 K, without vibrations or spin–orbit coupling. The cell is a periodic bicrystal of 143 atoms, with two equivalent boundaries about 15 Å apart. r²SCAN relaxed its atoms (to 0.01 eV/Å, from a shaken start in place of the program's test for saddles) and its third vector, with the other two held at r²SCAN's bulk lattice. The boundary's energy is the bicrystal's excess over the perfect crystal, on the same k-points in the plane. The work of separation is the energy to part one boundary into two faces in the same repeat, so it has no plastic work and no larger reconstruction. The faces are as the cut leaves them, and may keep part of the boundary. r²SCAN relaxed the faces on a coarser mesh, and their energy is on the bicrystal's. The values in PBEsol and RPBE are single points on r²SCAN's structures, scaled evenly to each method's own bulk volume. The bicrystal's mesh has 48 k-points, a Gaussian smearing of 0.15 eV is extrapolated to none, and the smooth cutoff's middle is 450 eV in r²SCAN, 450 eV in PBEsol and 450 eV in RPBE. The search for lower electronic states was on for these energies.", "search": "Potentials only proposed the structures. 1,452 trials, many with annealing, varied the grains' slide and the boundary's number of atoms, in one coincidence cell alone. Most ran on the learned potential NEP89, and the learned potential PET-MAD ranked the best. The first two searches, which were independent, ended on the same energy. r²SCAN relaxed 3 candidates, and this is the lowest that ended soundly, or the simplest within 0.003 J/m² plus 0.7% of it. The cut is the weakest that the potential found among 112 flat and wavy ones.", "lab_check": "This sort missed its lab check, of clean boundaries in metals. The median of three of our higher-energy boundaries stood for a polycrystal. The energies were measured hot, and ours are at 0 K. Works of separation are unchecked.", "our_tests": "These are of samples from all our crystals. Of 62 boundaries searched again, about three times as long and from other seeds, 4 fell by 3 to 5% in energy and no other by over 1%. In 30, grains 1.7 times as thick changed the energy by 1.3% on average (at most 6.5%), and the excess volume by 0.03 Å (10% of its mean). Relaxing 13 again, with no symmetry and the program's own tolerances and test for saddles, left 12 within 0.5%, while one grain of the other transformed. On six, VASP's r²SCAN was within 3% of our DFT code's in the work of separation, and in the energy within 4%, or 0.003 J/m² for a twin of 0.02.", "geometry": {"disorientation_deg": 50.5, "lower_grain's_directions": {"x": "[1-13]", "y": "[3-3-2]"}, "r²SCAN_lattice_constants_A": [3.169, 3.169, 3.169], "in_series": ["twist on (110), at 50.5° (the twist angle)"]}, "boundary_energy_J_m2": {"r²SCAN": 1.447, "PBEsol": 1.359, "RPBE": 1.272}, "work_of_separation_J_m2": {"r²SCAN": 5.6, "PBEsol": 5.77, "RPBE": 4.9}, "agreement": "The methods agree on the sign of the boundary's energy, and span 12% of r²SCAN's value. The methods agree on the sign of the work of separation, and span 16% of r²SCAN's value.", "r²SCAN_plain_faces": {"about": "r²SCAN relaxed the perfect crystal's slab, 14 Å thick or more and in its smallest repeat, at the flat cut on this plane that the potential found weakest. Where the grains' planes differ, it's the mean of their two slabs. The work to those faces is the work of that cleaving less the boundary's energy.", "work_of_cleaving_the_perfect_crystal_J_m2": 7.05, "work_of_separation_to_those_faces_J_m2": 5.6}, "r²SCAN_form": {"about": "A bond joins atoms within 3.83 Å. An atom is disturbed if its nearest shells, of twelve or more atoms, lie, as a root mean square, over a tenth of the shortest bond from their places in either grain. A hole's radius is the distance from its middle to the nearest nucleus. Counts are for one boundary.", "excess_volume_A3_per_A2": 0.13, "repeat_in_coincidence_cells": 1, "repeat's_area_A2": 78.1, "the_boundary's_plane_is": "no mirror or glide plane", "disturbed_atoms_per_nm2": 25.6, "net_bonds_missing_per_nm2": 2.6, "bonds_cut_in_separation_per_nm2": 53.8, "shortest_distances_A": {"bicrystal": {"W–W": 2.61}, "bulk": {"W–W": 2.74}}, "roomiest_hole's_radius_A": {"bicrystal": 2.05, "bulk": 1.77}}, "r²SCAN_sites": {"about": "The 11 most disturbed of the boundary's unlike sites, and then the bulk's.", "columns": ["element", "height_over_the_boundary_A", "in_each_repeat", "bonds", "shortest_bond_A", "mean_bond_A", "voronoi_volume_A3", "bader_charge_e"], "rows": [["W", 1.11, 2, 14, 2.68, 2.97, 16.8, 0.06], ["W", 1.07, 2, 14, 2.77, 2.96, 16.8, 0.07], ["W", 1.09, 2, 14, 2.7, 2.97, 16.8, 0.07], ["W", 1.14, 2, 14, 2.63, 2.99, 16.7, 0.03], ["W", 1.16, 2, 15, 2.62, 3.05, 16.7, 0.02], ["W", 1.22, 2, 14, 2.61, 3.0, 16.4, -0.01], ["W", 1.25, 2, 13, 2.61, 2.92, 16.2, -0.03], ["W", 1.27, 2, 13, 2.62, 2.91, 16.0, -0.05], ["W", 1.27, 2, 13, 2.63, 2.9, 16.0, -0.05], ["W", 1.24, 2, 14, 2.66, 2.96, 15.9, -0.06], ["W", 1.24, 2, 14, 2.65, 2.95, 15.9, -0.06], ["W", "bulk", null, 14, 2.74, 2.93, 15.9, 0.0]]}, "r²SCAN_other_forms": [{"repeat_in_coincidence_cells": 1, "boundary_energy_J_m2": 1.663, "excess_volume_A3_per_A2": 0.24}], "r²SCAN_structure": {"about": "The relaxed bicrystal, in Cartesian Å. One boundary lies at z = 14.78, and the other at about -1.", "cell": [[5.255, 0.0, 0.0], [0.0, 14.864, 0.0], [-1.573, 3.376, 29.398]], "atoms": ["W 4.80 10.15 0.04", "W 2.27 8.74 0.06", "W 2.06 11.53 0.07", "W 5.10 7.39 0.11", "W 4.43 12.90 0.12", "W 2.82 5.99 0.18", "W 0.95 2.04 0.20", "W 3.36 3.36 0.21", "W 1.45 14.28 0.21", "W 3.80 0.73 0.23", "W 0.50 4.66 0.24", "W 0.95 9.46 2.33", "W 3.36 10.80 2.33", "W 3.80 8.11 2.35", "W 0.51 12.16 2.35", "W 1.40 6.76 2.39", "W 2.89 13.52 2.40", "W 4.28 5.40 2.43", "W 0.01 14.88 2.43", "W 1.90 4.04 2.45", "W 2.39 1.37 2.45", "W 4.77 2.70 2.45", "W 4.78 10.13 4.59", "W 1.91 11.48 4.60", "W 2.39 8.78 4.60", "W 4.30 12.82 4.61", "W 0.00 7.44 4.62", "W 1.44 14.18 4.63", "W 2.86 6.09 4.64", "W 3.83 0.67 4.66", "W 0.47 4.74 4.66", "W 0.96 2.03 4.67", "W 3.34 3.39 4.67", "W 3.35 10.80 6.84", "W 0.48 12.15 6.84", "W 0.96 9.45 6.85", "W 2.87 13.51 6.86", "W 3.82 8.10 6.87", "W 0.00 14.86 6.87", "W 1.43 6.76 6.88", "W 2.39 1.36 6.89", "W 4.30 5.41 6.90", "W 4.77 2.71 6.91", "W 1.91 4.07 6.91", "W 1.91 11.48 9.07", "W 4.30 12.83 9.08", "W -0.47 10.12 9.09", "W 1.43 14.19 9.09", "W 2.40 8.77 9.11", "W 3.82 15.55 9.12", "W 0.00 7.42 9.13", "W 0.95 2.04 9.14", "W 2.87 6.08 9.15", "W 3.34 3.39 9.15", "W 0.48 4.73 9.16", "W 0.48 12.16 11.29", "W 2.86 13.49 11.30", "W 3.35 10.82 11.30", "W 0.97 9.46 11.32", "W -0.01 14.85 11.32", "W 2.36 1.35 11.35", "W 3.85 8.11 11.36", "W -0.51 2.71 11.39", "W 1.46 6.75 11.40", "W 1.90 4.06 11.42", "W 4.31 5.40 11.42", "W -0.50 10.20 13.51", "W 1.46 14.13 13.52", "W 3.81 15.45 13.54", "W 1.90 11.51 13.54", "W 4.31 12.82 13.55", "W 2.43 8.87 13.57", "W 0.83 1.97 13.63", "W 0.15 7.48 13.64", "W 3.20 3.33 13.67", "W 2.99 6.12 13.69", "W 0.46 4.72 13.71", "W 0.43 12.15 15.85", "W 3.16 13.56 15.88", "W 2.94 10.76 15.89", "W 0.73 14.91 15.93", "W 0.06 9.40 15.94", "W 3.71 16.31 16.00", "W 1.83 5.39 16.02", "W 4.25 4.08 16.03", "W 2.34 8.01 16.03", "W -0.57 6.70 16.05", "W 1.38 2.78 16.06", "W 1.83 12.83 18.14", "W 4.24 11.49 18.14", "W -0.57 14.18 18.16", "W 1.39 10.13 18.17", "W 2.29 15.54 18.20", "W 3.78 8.77 18.23", "W -0.09 16.90 18.25", "W 0.90 7.42 18.26", "W 2.79 3.40 18.27", "W 3.28 6.07 18.28", "W 0.41 4.74 18.28", "W 0.41 12.16 20.40", "W 3.27 13.51 20.40", "W 2.80 10.81 20.41", "W 0.88 14.86 20.42", "W -0.07 9.46 20.44", "W 3.75 16.21 20.44", "W 2.32 8.11 20.47", "W 1.36 2.70 20.48", "W -0.54 6.76 20.50", "W -1.03 4.06 20.50", "W 1.84 5.41 20.51", "W 1.84 12.83 22.64", "W -0.55 14.18 22.65", "W -1.03 11.48 22.65", "W 2.32 15.54 22.67", "W 1.36 10.13 22.68", "W -0.06 16.89 22.70", "W 3.75 8.78 22.71", "W 2.80 3.38 22.73", "W 0.88 7.43 22.73", "W 0.41 4.73 22.75", "W 3.28 6.08 22.75", "W 3.28 13.50 24.87", "W 0.40 12.17 24.87", "W 0.89 14.84 24.88", "W 2.78 10.82 24.89", "W 3.77 16.20 24.90", "W -0.10 9.47 24.92", "W 1.39 17.56 24.94", "W 2.29 8.11 24.97", "W -1.00 4.06 24.99", "W -0.56 6.75 25.00", "W 1.85 5.41 25.01", "W 2.30 15.46 27.09", "W -1.01 11.54 27.10", "W 1.35 10.23 27.12", "W -0.56 14.16 27.12", "W 1.85 12.85 27.13", "W -0.03 16.80 27.15", "W 3.62 8.84 27.20", "W 2.95 3.33 27.22", "W 0.74 7.48 27.25", "W 0.53 4.68 27.27", "W 3.25 6.09 27.29"]}, "run_times": ["search for the boundary's low forms, on the learned potential NEP89 (in LAMMPS) and the learned potential PET-MAD, 2 runs: 487 to 536 s each on 16 vCPUs (AMD EPYC).", "r²SCAN relaxation of the bulk, in our DFT code (1 atoms): 18 s on 16 vCPUs (AMD EPYC).", "r²SCAN relaxation of one form of the boundary, with single points of it and of the perfect crystal, in our DFT code, 3 runs (141 to 143 atoms): 1,183 to 1,187 s each on 32 vCPUs (AMD EPYC 9755).", "r²SCAN single points of the bicrystal and the perfect crystal, in our DFT code, 2 runs (141 to 143 atoms): 1,619 to 1,703 s each on 32 vCPUs (Intel Xeon).", "search for the weakest cut, on the learned potential PET-MAD (143 atoms): 80 s on 16 vCPUs (AMD EPYC).", "r²SCAN relaxation and single point of the cleaved cell, in our DFT code (143 atoms): 2,372 s on 32 vCPUs (Intel Xeon).", "PBEsol relaxation of the bulk, in our DFT code (1 atoms): 13 s on 16 vCPUs (AMD EPYC).", "PBEsol single points of the bicrystal and the perfect crystal, in our DFT code (143 atoms): 629 s on 32 vCPUs (Intel Xeon).", "PBEsol single point of the cleaved cell, in our DFT code (143 atoms): 724 s on 32 vCPUs (AMD EPYC).", "RPBE relaxation of the bulk, in our DFT code (1 atoms): 14 s on 16 vCPUs (AMD EPYC).", "RPBE single points of the bicrystal and the perfect crystal, in our DFT code (143 atoms): 655 s on 32 vCPUs (AMD EPYC).", "RPBE single point of the cleaved cell, in our DFT code (143 atoms): 1,140 s on 32 vCPUs (Intel Xeon).", "search for the perfect crystal's weakest flat cut, on the learned potential PET-MAD (7 atoms): 21 s on 8 vCPUs (AMD EPYC).", "r²SCAN relaxation and single point of the cleaved cell, in our DFT code (7 atoms): 196 s on 8 vCPUs (Intel Xeon)."]}